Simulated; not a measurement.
{"series": "recombinative desorption, as the site changes (reaction: Cl* + H* → HCl(g); crystal: AlSb; face: (110); cover of the other sites: none)", "what_changes": "the site", "about": "These values are gathered from the members' own records, and the series may have further members that aren't given here. A pair of members is compared in the methods that have both. The methods disagree on it if two put it in opposite orders, each by more than any stated margin, and it's otherwise too close to tell if one is within that margin. Signs are counted likewise. A percentage is null where the mean size is within the margin. Agreement between methods doesn't show that they're right.", "quantities": [{"quantity": "the largest rise on the whole way from the reactants to the products, any desorption included, in eV", "methods_and_checks": ["Plane-wave PAW DFT on slabs in the DFT code, with no zero-point terms. A learned potential proposed the structures, r²SCAN+rVV10 converged them, and any other method is a single point on those. This sort of step missed our check against measurements. Against 6 measured barriers to the desorption of H₂ from Si, Ge and diamond, and of HCl and HBr from Ge, with zero-point terms added and the lowest of our mechanisms for each, r²SCAN+rVV10 was off by 0.33 eV on average (15% of their mean size), and too high in 4. On the same structures the error was 0.34 eV (15%) in HSE06-D3(BJ), 0.43 eV (19%) in rev-vdW-DF2, 0.49 eV (21%) in RPBE. Of 8 differences over 0.3 eV between those cases, r²SCAN+rVV10 had the right sign in 8, and was off by 0.63 eV (39%) on average. Most of the references rest on desorption peaks with an assumed prefactor, and are uncertain by about 15%. The largest misses, on diamond, are each for one mechanism. RPBE has no dispersion term, so can put a state that dispersion binds, as it does a large adsorbed molecule, far too high. The methods' agreement is therefore also counted without it."], "members": [{"member": "at two bonded surface atoms (Al–Cl and Sb–H)", "r²SCAN+rVV10": 1.67, "HSE06-D3(BJ)": 1.71, "rev-vdW-DF2": 1.51, "RPBE": 1.33, "ωB97M-V": 1.74}, {"member": "at two top atoms that face each other across a trough (Al–Cl and Sb–H)", "note": "No saddle was found. Its own record lists a doubt.", "r²SCAN+rVV10": 1.37, "HSE06-D3(BJ)": 1.39, "rev-vdW-DF2": 1.24, "RPBE": 0.86, "ωB97M-V": 1.39}], "agreement": {"margin": 0.03, "all methods but RPBE": {"on_each_member's_sign": {"agree": 2, "disagree": 0}, "on_each_pair's_order": {"agree": 1, "disagree": 0}}, "all methods": {"on_each_member's_sign": {"agree": 2, "disagree": 0}, "on_each_pair's_order": {"agree": 1, "disagree": 0}}, "HSE06-D3(BJ) against r²SCAN+rVV10": {"on_each_member's_sign": {"agree": 2, "disagree": 0}, "on_each_pair's_order": {"agree": 1, "disagree": 0}, "mean_difference": 0.03, "mean_absolute_difference_as_percent_of_the_mean_size": 2.0, "mean_absolute_difference_in_changes_between_members_as_percent_of_their_mean_size": 6.7}, "rev-vdW-DF2 against r²SCAN+rVV10": {"on_each_member's_sign": {"agree": 2, "disagree": 0}, "on_each_pair's_order": {"agree": 1, "disagree": 0}, "mean_difference": -0.145, "mean_absolute_difference_as_percent_of_the_mean_size": 9.5, "mean_absolute_difference_in_changes_between_members_as_percent_of_their_mean_size": 10.0}, "ωB97M-V against r²SCAN+rVV10": {"on_each_member's_sign": {"agree": 2, "disagree": 0}, "on_each_pair's_order": {"agree": 1, "disagree": 0}, "mean_difference": 0.045, "mean_absolute_difference_as_percent_of_the_mean_size": 3.0, "mean_absolute_difference_in_changes_between_members_as_percent_of_their_mean_size": 16.7}, "RPBE against r²SCAN+rVV10": {"on_each_member's_sign": {"agree": 2, "disagree": 0}, "on_each_pair's_order": {"agree": 1, "disagree": 0}, "mean_difference": -0.425, "mean_absolute_difference_as_percent_of_the_mean_size": 28.0, "mean_absolute_difference_in_changes_between_members_as_percent_of_their_mean_size": 56.7}}}, {"quantity": "the reaction energy, in eV", "methods_and_checks": ["Plane-wave PAW DFT on slabs in the DFT code, with no zero-point terms. A learned potential proposed the structures, r²SCAN+rVV10 converged them, and any other method is a single point on those. This sort of step missed our check against measurements. Against 6 measured barriers to the desorption of H₂ from Si, Ge and diamond, and of HCl and HBr from Ge, with zero-point terms added and the lowest of our mechanisms for each, r²SCAN+rVV10 was off by 0.33 eV on average (15% of their mean size), and too high in 4. On the same structures the error was 0.34 eV (15%) in HSE06-D3(BJ), 0.43 eV (19%) in rev-vdW-DF2, 0.49 eV (21%) in RPBE. Of 8 differences over 0.3 eV between those cases, r²SCAN+rVV10 had the right sign in 8, and was off by 0.63 eV (39%) on average. Most of the references rest on desorption peaks with an assumed prefactor, and are uncertain by about 15%. The largest misses, on diamond, are each for one mechanism. RPBE has no dispersion term, so can put a state that dispersion binds, as it does a large adsorbed molecule, far too high. The methods' agreement is therefore also counted without it."], "members": [{"member": "at two bonded surface atoms (Al–Cl and Sb–H)", "r²SCAN+rVV10": 1.67, "HSE06-D3(BJ)": 1.71, "rev-vdW-DF2": 1.51, "RPBE": 1.14, "ωB97M-V": 1.72}, {"member": "at two top atoms that face each other across a trough (Al–Cl and Sb–H)", "note": "Its own record lists a doubt.", "r²SCAN+rVV10": 1.37, "HSE06-D3(BJ)": 1.39, "rev-vdW-DF2": 1.24, "RPBE": 0.86, "ωB97M-V": 1.39}], "agreement": {"margin": 0.03, "all methods but RPBE": {"on_each_member's_sign": {"agree": 2, "disagree": 0}, "on_each_pair's_order": {"agree": 1, "disagree": 0}}, "all methods": {"on_each_member's_sign": {"agree": 2, "disagree": 0}, "on_each_pair's_order": {"agree": 1, "disagree": 0}}, "HSE06-D3(BJ) against r²SCAN+rVV10": {"on_each_member's_sign": {"agree": 2, "disagree": 0}, "on_each_pair's_order": {"agree": 1, "disagree": 0}, "mean_difference": 0.03, "mean_absolute_difference_as_percent_of_the_mean_size": 2.0, "mean_absolute_difference_in_changes_between_members_as_percent_of_their_mean_size": 6.7}, "rev-vdW-DF2 against r²SCAN+rVV10": {"on_each_member's_sign": {"agree": 2, "disagree": 0}, "on_each_pair's_order": {"agree": 1, "disagree": 0}, "mean_difference": -0.145, "mean_absolute_difference_as_percent_of_the_mean_size": 9.5, "mean_absolute_difference_in_changes_between_members_as_percent_of_their_mean_size": 10.0}, "ωB97M-V against r²SCAN+rVV10": {"on_each_member's_sign": {"agree": 2, "disagree": 0}, "on_each_pair's_order": {"agree": 1, "disagree": 0}, "mean_difference": 0.035, "mean_absolute_difference_as_percent_of_the_mean_size": 2.3, "mean_absolute_difference_in_changes_between_members_as_percent_of_their_mean_size": 10.0}, "RPBE against r²SCAN+rVV10": {"on_each_member's_sign": {"agree": 2, "disagree": 0}, "on_each_pair's_order": {"agree": 1, "disagree": 0}, "mean_difference": -0.52, "mean_absolute_difference_as_percent_of_the_mean_size": 34.2, "mean_absolute_difference_in_changes_between_members_as_percent_of_their_mean_size": 6.7}}}]}